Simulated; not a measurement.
{"material": "amorphous SiO₂/largely crystalline HfO₂ with an oxide layer of 50% Sm and 50% Sr", "family": "dipole layers between amorphous silica and largely crystalline hafnia", "design": {"dopant": "Sm", "codopant": "Sr", "share": 50}, "added_cations_1e14_per_cm2": {"Sm": 3.63, "Sr": 3.63}, "method": "Learned potentials made this structure. NEP89 quenched the two films, and PET-MAD relaxed them, and then, with every mass set to 25 u, melted the middle of the stack at 5000 K, held it at 3200 K for 4.5 ps, cooled it to 1400 K in 9 ps and then to 100 K, and relaxed it. r²SCAN in our DFT code at 500 eV (PAW, Γ point, dipole correction) then relaxed it for up to 12 steps, towards 0.12 eV/Å. Atoms tagged 0 stayed where the potentials put them, and those tagged 2 moved as one body. The undoped stacks' and crystalline oxides' values were calculated beforehand in our DFT code, with the same PAW files. A threshold shift is the vacuum step of a blank, which is the same stack with a layer of HfO₂, less this stack's. The learned potential is poor for open 4f shells, so it melted Y in place of Sm, and only the DFT relaxation tells the two apart. There Sm is trivalent, with its 4f electrons held in the core, so their levels are left out of the gap.", "check_against_measurements": "This method missed its check: for six elements, differences between mean shifts were 0.32 V off, where 0.25 was allowed and predicting no change gives 0.44. That supports a large change's direction, and not its size. The other quantities are unchecked. No measured shift was compared for Sm. Measured with Sr alone, in other stacks: the most negative of five caps of unknown dose (Kirsch et al., Applied Physics Letters, 2008), whose shifts were 0.25 to 0.6 V in size (Sivasubramani et al., VLSI Symposium 2007).", "limits": "There is no silicon channel, gate metal or fixed charge, and the layer was put at the interface by hand. The potentials have no explicit long-range electrostatics. PET-MAD's energies favour large dipoles more than r²SCAN's do, so it probably exaggerates differences between layers. The slab's free faces can set its gap. The melt's height is fixed by an assumed volume for each oxide, which the added thickness mostly repeats.", "note": "This is one small glass. Its step scatters from glass to glass by 0.6 to 1.2 V, depending on the layer, so only the mean of many is a prediction. A state's shares are as our DFT code divides it among the atoms, and another division would give other shares.", "caution": "Some of these results are doubtful; see the notes after them.", "zero_of_the_shifts": "The blank only adds HfO₂ to HfO₂, which should shift nothing, yet its vacuum step lies 0.26 ± 0.05 V from that of the stack with no layer, for an unknown cause. So the zero of these shifts is unsure by about that much, and those from the blank were mostly more negative than the measured ones.", "threshold_shift_of_all_cells_V": {"mean": -0.923, "standard_error": 0.067, "cells": 128, "mean_from_the_stack_with_no_layer": -0.659}, "r2SCAN": {"vacuum_step_hafnia_less_silica_eV": -1.609, "slab_gap_eV": 4.339, "highest_filled_state_shares": {"O": 0.95, "Si": 0.0, "Hf": 0.03, "Sr": 0.01, "Sm": 0.01}, "lowest_empty_state_shares": {"O": 0.4, "Si": 0.0, "Hf": 0.58, "Sr": 0.01, "Sm": 0.0}, "threshold_shift_V": -0.008, "largest_force_left_eV_per_angstrom": 0.078, "dopants": {"Sm": {"effective_coordination_number": 5.09, "oxygen_bond_angstrom": 2.297, "share_of_its_oxygens_on_Si": 0.7, "share_of_its_oxygens_on_Hf": 0.35}, "Sr": {"effective_coordination_number": 4.89, "oxygen_bond_angstrom": 2.498, "share_of_its_oxygens_on_Si": 0.35, "share_of_its_oxygens_on_Hf": 0.71}}, "Si_O_Si_bridges": 41, "oxygens_on_one_Si": 14, "O_O_bonds": 0}, "structure_from_the_learned_potentials": {"cell_angstrom": [10.5, 10.5, 29.0], "elements": "O O O O Si O Si O O O O O Si O O Si Si Si O Si Si O O O Si O Si O O Si O O O Si O O O O O Si Si O O Si O O O O O Si Si O O O O O O Si Si O Si O O O Si Si O O Si O O Si O O Hf Hf O O O O O O O O O Hf Hf O Hf O Hf Hf Hf Hf O O Hf O Hf O O O O O O O O Hf Hf O Hf Hf Hf O O O Hf O O O O O O Hf O Hf O O O O O O Hf Hf O O O Hf O O O O Hf Hf O O O O Sr Sr Sm O O Sr Sr O O Sm Sm O O Sm", "tags": "101100001101111010111001000011101101111100010001011101000000111001010010112112121122211212111222212212111212222211222221211211111212212111122212111111111111111111", "positions_angstrom": [[6.083, 6.812, 14.721], [8.443, 6.073, 7.671], [6.526, 5.569, 12.088], [5.187, 10.322, 11.882], [9.724, 2.888, 8.152], [2.887, 0.908, 7.857], [4.263, 3.494, 6.825], [10.034, 6.24, 5.661], [0.934, 9.14, 9.903], [5.685, 9.719, 18.027], [4.219, 4.968, 6.158], [9.629, 5.544, 12.483], [3.488, 1.835, 9.089], [3.202, 5.02, 10.223], [1.343, 6.994, 12.234], [7.697, 0.242, 5.682], [2.33, 7.445, 16.275], [8.454, 5.959, 6.038], [7.136, 1.373, 11.153], [2.648, 3.777, 11.091], [6.781, 5.3, 10.534], [3.634, 6.554, 8.02], [2.22, 6.694, 5.855], [1.199, 4.39, 11.627], [1.938, 1.7, 6.77], [7.77, 4.581, 5.448], [6.352, 8.117, 5.942], [4.83, 7.526, 5.797], [8.128, 6.085, 10.132], [5.958, 0.41, 10.578], [8.932, 3.022, 12.132], [3.028, 2.708, 6.069], [8.907, 8.789, 8.843], [9.302, 5.793, 9.058], [8.655, 2.882, 6.965], [9.129, 2.114, 9.503], [4.503, 8.217, 13.045], [3.844, 7.586, 10.329], [2.466, 2.37, 10.248], [8.162, 2.565, 10.748], [7.491, 9.409, 8.325], [9.236, 10.458, 5.238], [0.541, 7.594, 7.756], [4.534, 7.08, 14.238], [6.641, 9.567, 5.21], [3.904, 3.24, 8.417], [10.012, 4.357, 8.787], [6.643, 9.819, 9.629], [6.643, 8.289, 7.524], [4.064, 6.225, 9.539], [9.293, 4.106, 13.334], [3.887, 5.718, 13.744], [7.672, 0.173, 7.316], [4.993, 4.561, 16.159], [0.144, 10.117, 7.523], [0.609, 8.67, 5.355], [5.844, 3.1, 6.654], [0.024, 8.908, 8.604], [0.727, 7.261, 6.155], [7.322, 1.73, 5.13], [0.462, 5.872, 11.521], [5.602, 5.719, 9.534], [3.437, 3.41, 12.446], [1.306, 0.767, 5.598], [0.179, 10.134, 5.893], [5.75, 9.332, 13.077], [0.671, 2.4, 7.571], [0.085, 3.826, 14.269], [3.73, 6.478, 6.422], [7.495, 7.1, 5.396], [4.772, 1.121, 9.737], [7.357, 3.101, 6.036], [7.782, 0.651, 18.026], [2.086, 0.988, 18.975], [7.378, 7.105, 23.442], [8.781, 2.267, 18.54], [2.195, 5.77, 16.137], [8.525, 1.855, 23.87], [2.353, 5.377, 19.068], [8.852, 3.606, 22.057], [7.411, 5.757, 19.933], [2.143, 9.029, 19.728], [3.275, 5.352, 23.867], [0.878, 3.602, 21.864], [0.839, 8.854, 23.823], [0.553, 10.372, 19.623], [9.575, 8.357, 16.629], [8.527, 8.853, 23.87], [6.339, 4.005, 19.67], [6.126, 3.607, 21.857], [4.511, 2.518, 16.705], [3.853, 5.481, 17.685], [1.449, 7.079, 19.622], [7.378, 3.605, 23.443], [3.281, 8.859, 23.866], [6.085, 8.856, 23.811], [4.717, 8.857, 22.337], [10.245, 5.654, 20.22], [9.969, 8.856, 22.348], [3.28, 1.856, 23.866], [0.081, 7.123, 18.165], [3.597, 3.605, 22.049], [3.661, 7.796, 15.414], [1.047, 8.314, 15.859], [2.872, 2.866, 15.616], [3.601, 7.106, 22.057], [10.124, 8.635, 20.279], [4.717, 1.857, 22.336], [7.381, 0.104, 23.443], [0.836, 1.857, 23.825], [9.968, 1.856, 22.349], [2.13, 3.604, 23.447], [3.713, 10.205, 18.876], [10.378, 10.021, 17.806], [8.85, 7.108, 22.052], [6.08, 5.356, 23.814], [2.13, 7.105, 23.448], [6.127, 7.104, 21.855], [0.88, 7.108, 21.863], [4.903, 5.482, 20.233], [3.6, 0.108, 22.05], [5.491, 6.559, 17.869], [3.752, 0.666, 17.054], [2.135, 0.105, 23.448], [5.725, 9.974, 14.552], [5.931, 7.284, 19.72], [6.176, 1.858, 15.918], [10.025, 1.673, 20.112], [4.595, 3.586, 18.485], [0.833, 5.36, 23.815], [4.805, 1.057, 19.852], [8.523, 5.358, 23.866], [4.714, 5.355, 22.339], [6.587, 10.427, 16.298], [6.084, 1.858, 23.81], [4.775, 8.855, 20.232], [10.449, 2.807, 17.579], [8.928, 7.094, 19.594], [7.233, 2.179, 19.978], [8.853, 0.105, 22.057], [0.879, 0.104, 21.868], [6.128, 0.104, 21.857], [6.622, 0.094, 19.7], [9.964, 5.358, 22.342], [2.873, 7.526, 17.822], [8.108, 7.31, 17.755], [7.163, 8.709, 12.693], [7.143, 3.728, 10.257], [1.618, 3.237, 19.662], [5.649, 3.89, 13.58], [2.281, 4.336, 14.124], [8.321, 9.63, 15.809], [8.003, 4.478, 14.252], [1.333, 1.033, 16.47], [10.372, 4.972, 16.607], [7.68, 3.949, 18.009], [7.452, 8.648, 19.987], [7.904, 6.856, 13.371], [7.04, 5.779, 16.458], [8.992, 6.788, 15.398], [0.025, 6.37, 10.036], [2.437, 8.59, 11.348]]}, "structure_after_r2SCAN": {"cell_angstrom": [10.5, 10.5, 29.0], "elements": "O O O O Si O Si O O O O O Si O O Si Si Si O Si Si O O O Si O Si O O Si O O O Si O O O O O Si Si O O Si O O O O O Si Si O O O O O O Si Si O Si O O O Si Si O O Si O O Si O O Hf Hf O O O O O O O O O Hf Hf O Hf O Hf Hf Hf Hf O O Hf O Hf O O O O O O O O Hf Hf O Hf Hf Hf O O O Hf O O O O O O Hf O Hf O O O O O O Hf Hf O O O Hf O O O O Hf Hf O O O O Sr Sr Sm O O Sr Sr O O Sm Sm O O Sm", "tags": "101100001101111010111001000011101101111100010001011101000000111001010010112112121122211212111222212212111212222211222221211211111212212111122212111111111111111111", "positions_angstrom": [[5.803, 6.807, 14.635], [8.443, 6.073, 7.671], [6.363, 5.438, 11.994], [4.997, 10.32, 11.776], [9.724, 2.888, 8.152], [2.887, 0.908, 7.857], [4.263, 3.494, 6.825], [10.034, 6.24, 5.661], [0.886, 9.155, 9.915], [5.226, 9.599, 17.92], [4.219, 4.968, 6.158], [9.483, 5.437, 12.465], [3.466, 1.839, 9.069], [3.094, 4.979, 10.194], [1.188, 6.892, 12.313], [7.697, 0.242, 5.682], [1.994, 7.424, 16.155], [8.454, 5.959, 6.038], [7.081, 1.292, 11.119], [2.532, 3.73, 11.038], [6.689, 5.181, 10.454], [3.634, 6.554, 8.02], [2.22, 6.694, 5.855], [1.072, 4.323, 11.575], [1.938, 1.7, 6.77], [7.77, 4.581, 5.448], [6.352, 8.117, 5.942], [4.83, 7.526, 5.797], [8.035, 6.003, 10.118], [5.885, 0.37, 10.53], [8.806, 2.935, 12.09], [3.028, 2.708, 6.069], [8.902, 8.793, 8.85], [9.248, 5.765, 9.068], [8.655, 2.882, 6.965], [9.12, 2.081, 9.479], [4.291, 8.234, 12.982], [3.814, 7.497, 10.365], [2.378, 2.339, 10.175], [8.093, 2.484, 10.688], [7.491, 9.409, 8.325], [9.236, 10.458, 5.238], [0.541, 7.594, 7.756], [4.266, 7.063, 14.14], [6.641, 9.567, 5.21], [3.904, 3.24, 8.417], [10.012, 4.357, 8.787], [6.584, 9.775, 9.602], [6.643, 8.289, 7.524], [4.005, 6.164, 9.531], [9.067, 4.013, 13.304], [3.684, 5.716, 13.554], [7.672, 0.173, 7.316], [4.509, 4.421, 15.997], [0.144, 10.117, 7.523], [0.609, 8.67, 5.355], [5.844, 3.1, 6.654], [0.024, 8.908, 8.604], [0.727, 7.261, 6.155], [7.322, 1.73, 5.13], [0.323, 5.803, 11.537], [5.518, 5.596, 9.452], [3.29, 3.306, 12.391], [1.306, 0.767, 5.598], [0.179, 10.134, 5.893], [5.519, 9.357, 13.004], [0.671, 2.4, 7.571], [-0.191, 3.688, 14.271], [3.73, 6.478, 6.422], [7.495, 7.1, 5.396], [4.772, 1.161, 9.682], [7.357, 3.101, 6.036], [7.362, 0.482, 17.948], [1.612, 0.863, 18.857], [6.848, 6.97, 23.306], [8.306, 2.137, 18.437], [1.848, 5.756, 15.994], [7.995, 1.72, 23.734], [1.827, 5.249, 18.844], [8.322, 3.472, 21.921], [6.909, 5.651, 19.785], [1.641, 8.897, 19.607], [2.745, 5.217, 23.731], [0.348, 3.468, 21.728], [0.309, 8.72, 23.686], [0.083, 10.253, 19.503], [9.2, 8.272, 16.53], [7.997, 8.718, 23.734], [5.861, 3.879, 19.558], [5.596, 3.472, 21.721], [4.07, 2.371, 16.62], [3.422, 5.354, 17.544], [0.97, 6.948, 19.508], [6.848, 3.47, 23.307], [2.751, 8.724, 23.73], [5.555, 8.722, 23.675], [4.187, 8.722, 22.201], [9.746, 5.532, 20.077], [9.439, 8.721, 22.212], [2.75, 1.721, 23.73], [-0.366, 7.016, 18.046], [3.067, 3.47, 21.913], [3.321, 7.757, 15.277], [0.704, 8.295, 15.766], [2.396, 2.755, 15.608], [3.071, 6.971, 21.921], [9.624, 8.523, 20.146], [4.187, 1.722, 22.2], [6.851, -0.031, 23.307], [0.306, 1.722, 23.689], [9.438, 1.721, 22.213], [1.6, 3.469, 23.311], [3.224, 10.06, 18.734], [9.932, 9.925, 17.68], [8.32, 6.974, 21.916], [5.55, 5.221, 23.678], [1.6, 6.97, 23.312], [5.597, 6.969, 21.719], [0.35, 6.973, 21.727], [4.385, 5.361, 20.086], [3.07, -0.027, 21.914], [5.057, 6.415, 17.735], [3.288, 0.532, 16.921], [1.605, -0.03, 23.312], [5.379, 10.028, 14.447], [5.42, 7.164, 19.589], [5.8, 1.76, 15.928], [9.534, 1.548, 20.003], [4.154, 3.465, 18.36], [0.303, 5.225, 23.679], [4.31, 0.922, 19.724], [7.993, 5.223, 23.73], [4.184, 5.22, 22.203], [6.207, 10.314, 16.238], [5.554, 1.723, 23.674], [4.262, 8.726, 20.102], [9.982, 2.69, 17.505], [8.433, 6.991, 19.468], [6.748, 2.043, 19.865], [8.323, -0.03, 21.921], [0.349, -0.031, 21.732], [5.598, -0.03, 21.721], [6.137, -0.041, 19.601], [9.434, 5.224, 22.206], [2.502, 7.467, 17.715], [7.669, 7.288, 17.632], [6.946, 8.78, 12.629], [7.086, 3.63, 10.146], [1.135, 3.112, 19.539], [5.413, 3.818, 13.485], [2.031, 4.305, 14.051], [7.912, 9.496, 15.674], [7.746, 4.371, 14.178], [0.866, 0.944, 16.325], [10.093, 4.864, 16.544], [7.208, 3.806, 17.93], [6.941, 8.514, 19.898], [7.703, 6.853, 13.26], [6.706, 5.618, 16.357], [8.729, 6.655, 15.336], [-0.076, 6.376, 10.07], [2.369, 8.546, 11.419]]}, "notes_on_the_results": {"known_limit": "Where our DFT code holds a lanthanide's 4f shell in the core, it uses pslibrary's PAW files with an added f projector. That projector was set by agreement with VASP, so a repeat in VASP isn't wholly independent. "}, "run_times": ["melt and quench of 2 cells with the learned potential PET-MAD, 64 runs (162 atoms): 2,085 to 5,682 s each on 4 vCPUs (AMD EPYC, Intel Xeon).", "r²SCAN relaxation in our DFT code, 128 runs (162 atoms): 158 to 825 s each on 16 vCPUs (AMD EPYC, Intel Xeon).", "HSE06 single point in our DFT code, 4 runs (162 atoms): 717 to 1,024 s each on 16 vCPUs (Intel Xeon)."]}